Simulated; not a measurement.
{"series": "Capture at the levels of Ge_Al–Hf_Al in wurtzite AlN", "what_changes": "the charge", "about": "These values are gathered from the members' own records, and the series may have further members that aren't given here. A pair of members is compared in the methods that have both. The methods disagree on it if two put it in opposite orders, each by more than any stated margin, and it's otherwise too close to tell if one is within that margin. Signs are counted likewise. A percentage is null where the mean size is within the margin. Agreement between methods doesn't show that they're right.", "quantities": [{"quantity": "the level above the valence band, in eV", "methods_and_checks": ["DFT, in supercells of 120 to 224 sites, with the screened hybrid HSE06, r²SCAN with 1/ε∞ of exact exchange (DD-r²SCAN), the middle-range hybrid HISS and plain r²SCAN. Each has its own band edges and its own curves, along the line between the two charges' minima. A small v is a vacancy. HSE06's levels passed their lab check, missing 55 measured ones, mostly in Si, Ge and GaN, by 0.13 eV on average (10% of the gap), while HISS's and r²SCAN's failed it. HSE06's differences within a host missed by 0.14 eV, nearly their own mean size, its only three in oxides were about 0.4 eV too shallow, and no gate oxide or silicon nitride was checked."], "members": [{"member": "(+2/+1)", "note": "+1 is never the stable charge. Its own record has further notes.", "HSE06": 4.17, "DD-r²SCAN": 4.67, "HISS": 4.75, "r²SCAN": 3.53}, {"member": "(0/-1)", "HSE06": 4.71, "DD-r²SCAN": 5.23, "HISS": 5.3, "r²SCAN": 4.12}, {"member": "(-1/-2)", "HSE06": 5.34, "DD-r²SCAN": 5.95, "HISS": 5.94, "r²SCAN": 4.79}], "agreement": {"margin": 0.03, "all methods": {"on_each_member's_sign": {"agree": 3, "disagree": 0}, "on_each_pair's_order": {"agree": 3, "disagree": 0}}, "DD-r²SCAN against HSE06": {"on_each_member's_sign": {"agree": 3, "disagree": 0}, "on_each_pair's_order": {"agree": 3, "disagree": 0}, "mean_difference": 0.543, "mean_absolute_difference_as_percent_of_the_mean_size": 11.5, "mean_absolute_difference_in_changes_between_members_as_percent_of_their_mean_size": 9.4}, "HISS against HSE06": {"on_each_member's_sign": {"agree": 3, "disagree": 0}, "on_each_pair's_order": {"agree": 3, "disagree": 0}, "mean_difference": 0.59, "mean_absolute_difference_as_percent_of_the_mean_size": 12.4, "mean_absolute_difference_in_changes_between_members_as_percent_of_their_mean_size": 1.7}, "r²SCAN against HSE06": {"on_each_member's_sign": {"agree": 3, "disagree": 0}, "on_each_pair's_order": {"agree": 3, "disagree": 0}, "mean_difference": -0.593, "mean_absolute_difference_as_percent_of_the_mean_size": 12.5, "mean_absolute_difference_in_changes_between_members_as_percent_of_their_mean_size": 7.7}}}, {"quantity": "the mean of the two charges' relaxation energies, in eV", "methods_and_checks": ["DFT, in supercells of 120 to 224 sites, with the screened hybrid HSE06, r²SCAN with 1/ε∞ of exact exchange (DD-r²SCAN), the middle-range hybrid HISS and plain r²SCAN. Each has its own band edges and its own curves, along the line between the two charges' minima. A small v is a vacancy. These missed their lab check: 20 in HSE06, mostly in GaN, were too large by 0.17 eV on average (53% of their mean), as an offset and not a factor, though changes within a host were good to 28%."], "members": [{"member": "(+2/+1)", "note": "+1 is never the stable charge. Its own record has further notes.", "HSE06": 1.14, "DD-r²SCAN": 1.23, "HISS": 1.2, "r²SCAN": 1.16}, {"member": "(0/-1)", "HSE06": 0.75, "DD-r²SCAN": 0.8, "HISS": 0.81, "r²SCAN": 0.75}, {"member": "(-1/-2)", "HSE06": 0.69, "DD-r²SCAN": 0.73, "HISS": 0.75, "r²SCAN": 0.68}], "agreement": {"margin": 0.03, "all methods": {"on_each_member's_sign": {"agree": 3, "disagree": 0}, "on_each_pair's_order": {"agree": 3, "disagree": 0}}, "DD-r²SCAN against HSE06": {"on_each_member's_sign": {"agree": 3, "disagree": 0}, "on_each_pair's_order": {"agree": 3, "disagree": 0}, "mean_difference": 0.06, "mean_absolute_difference_as_percent_of_the_mean_size": 7.0, "mean_absolute_difference_in_changes_between_members_as_percent_of_their_mean_size": 11.1}, "HISS against HSE06": {"on_each_member's_sign": {"agree": 3, "disagree": 0}, "on_each_pair's_order": {"agree": 3, "disagree": 0}, "mean_difference": 0.06, "mean_absolute_difference_as_percent_of_the_mean_size": 7.0, "mean_absolute_difference_in_changes_between_members_as_percent_of_their_mean_size": 0.0}, "r²SCAN against HSE06": {"on_each_member's_sign": {"agree": 3, "disagree": 0}, "on_each_pair's_order": {"agree": 3, "disagree": 0}, "mean_difference": 0.00333, "mean_absolute_difference_as_percent_of_the_mean_size": 1.2, "mean_absolute_difference_in_changes_between_members_as_percent_of_their_mean_size": 6.7}}}, {"quantity": "the classical barrier to capturing an electron, in eV, where the level is in the gap and the curves give one under 2.5", "methods_and_checks": ["DFT, in supercells of 120 to 224 sites, with the screened hybrid HSE06, r²SCAN with 1/ε∞ of exact exchange (DD-r²SCAN), the middle-range hybrid HISS and plain r²SCAN. Each has its own band edges and its own curves, along the line between the two charges' minima. A small v is a vacancy. These missed their lab check: half of 16 in HSE06 were 0.12 to 2.3 eV where the measured activation energy is under 0.09, so a high one doesn't show that the real capture is slow."], "members": [{"member": "(+2/+1)", "note": "+1 is never the stable charge. Its own record has further notes. HSE06's, DD-r²SCAN's, HISS's and r²SCAN's rest on an extended curve.", "HSE06": 0.03, "r²SCAN": 0.01}, {"member": "(0/-1)", "HSE06": 0.01, "HISS": 0.08, "r²SCAN": 0.0}, {"member": "(-1/-2)", "HSE06": 0.07, "DD-r²SCAN": 0.0, "HISS": 0.0}]}]}